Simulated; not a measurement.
{"formula": "BiSiTe3", "space_group": "P-31m", "property": "point defect", "of": {"defect": "As on Te's site"}, "method": {"name": "r²SCAN+rVV10 supercell at one k-point, searched from several starting structures in PBEsol, corrected for its size, and set against HSE06's band edges", "program": "VASP 6.6.1, with our DFT code for the band edges and the permittivity, and pydefect 0.10.1 for the correction", "known_error": "Twenty-four acceptors' levels were 0.26 eV from measured ones on average, and mostly too deep; formation energies were 0.5 eV off for Schottky and Frenkel pairs, nearly all in halides, and a like calculation of neutral oxygen vacancies was 0.8 eV off."}, "notes": ["Charges from +1 to −1 were calculated, in a supercell of 50 atoms whose images lie 10.3 Å apart. There, at one mean-value k-point, away from Γ, VASP relaxed ten defect structures with PBEsol, and then, with r²SCAN+rVV10, the best at each charge that the defect held. A relaxation stops, often at its first step in the second functional, once it is predicted to gain under 4 meV more in the first or 8 meV in the second, and that gain is counted. One that runs out of steps may have up to 50 meV left. The size correction (after Kumagai and Oba) uses a static permittivity of 10 to 34 by axis.", "Only the nearest neighbours are listed, so longer bonds may be left out.", "The remaining notes are on the crystal's structure and ground state.", "The ground state's two gaps alone don't show whether spin–orbit coupling has inverted the bands.", "Without spin–orbit coupling, the gap in r²SCAN+rVV10 of a compound of Pb, Bi or Po can be far wider than the real one, as it is in PbTe and Bi₂Te₃.", "With spin–orbit coupling a gap in r²SCAN+rVV10 is usually too narrow, unless the bands are inverted, so it needn't be nearer the real one than the gap without."], "caution": "Some of these results are doubtful; see the notes after them.", "structure": {"cell": {"a": 7.294, "c": 7.306}, "sites": [["Bi", "2c", "1/3", "2/3", 0], ["Si", "2e", 0, 0, 0.1584], ["Te", "6k", 0.3265, 0, 0.2725]], "relaxed_in": "r²SCAN+rVV10", "starting_structure": "a calculated one, made by putting other elements into a structure from the Materials Project or the Crystallography Open Database and relaxing it with the learned potential PET-OMat"}, "values": {"host_band_gap_eV": 1.18, "stable_charges": [0, -1], "transition_levels": [{"charges": "0/-1", "above_valence_band_eV": 0.02, "below_conduction_band_eV": 1.16, "kind": "shallow acceptor"}], "formation_energy_with_fermi_level_at_valence_band_top_eV": {"0": 0.88, "-1": 0.9}, "formation_energy_with_fermi_level_in_mid_gap_eV": 0.31, "growth_for_these_energies": {"favours_the_defect": "most", "chemical_potentials_from_elements_at_0_K_eV": {"As": -0.09, "Te": -0.19}, "in_equilibrium_with": ["solid Bi₂Te₃ from the Materials Project", "solid SiAs (structure by analogy)", "solid SiAs₂ from the Materials Project"]}}, "ground_state": {"method": "r²SCAN+rVV10", "program": "our DFT code", "energy_above_hull_meV_per_atom": 0, "magnetic_order": "none"}, "notes_on_the_results": {"notes": ["Aligned by the mean electrostatic potential, HSE06's valence-band top lies 0.16 eV below r²SCAN+rVV10's, and its conduction-band bottom 0.08 eV above r²SCAN+rVV10's, whose gap is 0.94 eV with the supercell's settings. These values leave out spin–orbit coupling, which narrows the ground state's gap by 0.71 eV. Unless it is said below, a deep level stays put while those edges move, so its depth changes by that edge's shift.", "The level (0/−1) is shallow: no deeper state of its hole was found by a search that began in PBEsol, and a hydrogen-like model with a calculated band mass of 0.69 free-electron masses binds it by roughly 0.018 eV. No positive state was found to be stable in the gap (though the crossing (+1/−1) lies only 0.31 eV inside the valence band).", "At a charge of −1, it has 1 Si at 2.34 Å and 1 Bi at 2.85 Å, where Te had 1 Si at 2.52 Å.", "At a charge of +1 it or the atoms near it can rearrange, but the best such structure that was found misses being stable by 0.64 eV where it comes nearest: it has 1 Si at 2.38 Å and 1 Te at 2.69 Å, where Te had 1 Si at 2.52 Å, and lies 0.5 Å off the site, and one Te atom has moved 0.9 Å towards the defect's site.", "These numbers aren't settled, and are only for information. With the Fermi level at the valence-band top, the formation energy came out at 1.52 eV at a charge of +1.", "With the Fermi level less than 0.28 eV below the conduction-band bottom its energy is below zero, so it would form until it had pushed the Fermi level back."]}, "run_times": {"this_property": ["Our DFT code, r²SCAN single point, 2 runs (10 atoms): 8 s (4×4×4 k-mesh) and 16 s (5×5×5 k-mesh) on 4 vCPUs (Intel Xeon).", "Our DFT code, r²SCAN single point with band energies, 3 runs (10 atoms, 4×4×4 k-mesh): from 8 s (bands at 10 k-points) to 12 s (bands at 34 k-points) on 4 vCPUs, summing to 29 s.", "Our DFT code, HSE06 single point with band energies (10 atoms, 4×4×4 k-mesh, bands at 2 k-points): 2.0 min on 16 vCPUs (Intel Xeon).", "Our DFT code, r²SCAN DFPT Γ-point phonons, permittivity and Born charges with their ground state (10 atoms, 81 k-points, 375-point k-mesh for the density and further k-points of its own for the field's response): 5.4 min on 4 vCPUs (AMD EPYC).", "pydefect, finite-size charge corrections, 9 runs: 2 to 4 s each on 4 vCPUs, summing to 25 s.", "Its runs, timed or not, include those on the perfect crystal, and any on an element, but not those behind its hull of competing phases."]}}